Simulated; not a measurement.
{"formula": "Hg4GeS6", "space_group": "Cc", "property": "band gap", "method": {"name": "HSE06, without phonons or spin–orbit coupling, but for the values that name the coupling", "program": "dft", "known_error": "In our tests on 150 semiconductors to which it gave 1 to 4 eV, HSE06 missed the measured gap by 0.3 eV on average, and was up to about 1 eV too narrow in ionic ones."}, "notes": ["The change that spin–orbit coupling makes to the gap is from HSE06 made self-consistent with it."], "structure": {"cell": {"a": 12.372, "b": 7.196, "c": 12.381, "beta": 109.43}, "sites": [["Hg", "4a", 0, 0.0618, 0], ["Hg", "4a", 0.1316, 0.3007, 0.3439], ["Hg", "4a", 0.3121, 0.3803, 0.6938], ["Hg", "4a", 0.3328, 0.0965, 0.0068], ["Ge", "4a", 0.0603, 0.2358, 0.755], ["S", "4a", 0.1058, 0.484, 0.6721], ["S", "4a", 0.1358, 0.2797, 0.9417], ["S", "4a", 0.1385, 0.0083, 0.2049], ["S", "4a", 0.319, 0.2522, 0.5052], ["S", "4a", 0.3731, 0.2583, 0.2048], ["S", "4a", 0.4421, 0.2647, 0.8853]], "relaxed_in": "r²SCAN+rVV10", "starting_structure": "a calculated one from the Materials Project"}, "values": {"band_gap_eV": 1.13, "gap_type": "direct", "valence_top_at": "Γ", "conduction_bottom_at": "Γ", "least_direct_gap_eV": 1.13, "band_gap_with_spin_orbit_eV": 1.12, "least_direct_gap_with_spin_orbit_eV": 1.12}, "ground_state": {"method": "r²SCAN+rVV10", "program": "dft", "energy_above_hull_meV_per_atom": 18, "band_gap_eV": 0.56, "band_gap_with_spin_orbit_eV": 0.55, "magnetic_order": "none"}, "run_times": {"this_property": ["HSE06 single point (22 atoms, 32 k-points): 43 s on 32 vCPUs (AMD EPYC).", "HSE06 single point (22 atoms, 9 k-points): 20 s on 16 vCPUs (AMD EPYC).", "HSE06+SOC single point (22 atoms, 9 k-points): 91 s on 32 vCPUs (AMD EPYC).", "Together these used 77 vCPU-minutes."]}}